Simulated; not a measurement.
{"formula": "Ra2CoMoO6", "space_group": "Fm-3m", "property": "altermagnetism and spin splitting", "method": {"name": "r²SCAN+U (U = 2.3 eV on Co and 2.7 eV on Mo)", "program": "dft", "known_error": "Its classing of a given order agreed with a second analysis for all 137 antiferromagnets in our tests, so it is as sure as the calculated order and structure."}, "notes": ["In the calculated order, spins are opposed in half of the Co–Co pairs at 5.82 Å and in all at 8.23 Å. The real crystal's pattern can be another.", "The values leave out spin–orbit coupling.", "The remaining notes are on the crystal's structure and ground state.", "Nearly all the compounds of Ra from which the hull is built are copies of like elements' compounds, so a missing competing phase is likelier than usual.", "In our tests on oxides, the gap in r²SCAN with a U missed measured ones by 0.5 eV on average, and was about as often too wide as too narrow.", "r²SCAN+U can choose the wrong magnetic order, or give one to a crystal that really has none."], "values": {"is_altermagnet": false, "largest_spin_moment_within_a_sphere_μB": 2.66}, "structure": {"cell": {"a": 8.226}, "sites": [["Ra", "8c", 0.25, 0.25, 0.25], ["Co", "4a", 0, 0, 0], ["Mo", "4b", 0.5, 0.5, 0.5], ["O", "24e", 0.2646, 0, 0]], "relaxed_in": "r²SCAN+U (U = 2.3 eV on Co and 2.7 eV on Mo)", "starting_structure": "a guess, made by putting other elements into another crystal's structure, with its cell estimated from like compounds, by learned potentials and a fit to DFT's volumes"}, "ground_state": {"method": "r²SCAN+U", "program": "dft", "energy_above_hull_meV_per_atom": 0, "magnetic_order": "antiferromagnetic"}, "notes_on_the_results": {"notes": ["It isn't an altermagnet, since a translation takes one spin's atoms to the other's, which makes the two spins' bands the same at every k-point. None of the orders that were searched is one."]}}